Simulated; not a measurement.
{"formula": "Rh2VAl", "space_group": "I4/mmm", "property": "plasma frequency and Fermi velocity", "method": {"name": "r²SCAN", "program": "The DFT code and BoltzTraP2 26.3.1", "known_error": "In our tests on 28 metals, its plasma frequencies missed the measured ones by 13% in the median and were mostly too high, most of all in the magnets Fe and FeSn, at 1.7 and 2.6 times the measured."}, "notes": ["BoltzTraP2 interpolated the bands from 349 irreducible k-points. The sums over the Fermi surface are at 300 K, without spin–orbit coupling. The plasma frequency is Drude's, unscreened. All electrons are taken to have one mean free path λ, which isn't calculated. Correlations that make electrons heavier are left out.", "These are the figures of the magnetic order that is given, and can change much with that order.", "The remaining notes are on the crystal's structure and ground state.", "r²SCAN can give a metal moments that are too large, or that the real one lacks, and can choose the wrong order."], "structure": {"cell": {"a": 4.031, "c": 6.68}, "sites": [["Rh", "4d", 0, 0.5, 0.25], ["V", "2a", 0, 0, 0], ["Al", "2b", 0, 0, 0.5]], "relaxed_in": "r²SCAN", "starting_structure": "a calculated one from the Alexandria database"}, "values": {"plasma_frequency_eV": 4.39, "rms_fermi_velocity_1e5_m_per_s": 4.74, "resistivity_times_mean_free_path_1e-16_ohm_m2": 13.3, "lowest_plasma_frequency_eV": 2.56, "highest_plasma_frequency_eV": 6.68, "resistivity_times_mean_free_path_along_best_axis_1e-16_ohm_m2": 6.71, "resistivity_times_mean_free_path_along_worst_axis_1e-16_ohm_m2": 26.0, "spin_polarisation_of_current_percent": -11}, "ground_state": {"method": "r²SCAN", "program": "dft", "energy_above_hull_meV_per_atom": 46, "magnetic_order": "ferromagnetic"}, "notes_on_the_results": {"notes": ["The plasma frequency is 2.56 eV in the ab plane and 6.68 along c, with a root mean square of 4.39.", "The resistivity times λ is 26.0 × 10⁻¹⁶ Ω m² in the ab plane and 6.71 along c, with a harmonic mean of 13.3.", "The mean plasma frequency is 2.93 eV for the majority spin and 3.27 eV for the minority spin, which add in squares. In these sums the two spins have 0.31 and 0.13 states per eV and atom, with root-mean-square velocities of 3.78 and 6.42 × 10⁵ m/s. With one relaxation time, the current's spin polarisation is 11%, in favour of the minority spin."]}, "run_times": {"this_property": ["r²SCAN single point with band energies, 3 runs (4 atoms, 4,608 k-points, spin-polarised): from 8 s (bands at 349 k-points) to 12 s (bands at 320 k-points) on 16 vCPUs, summing to 30 s.", "BoltzTraP2, band interpolation and Boltzmann transport, 2 runs (4 atoms, 10 bands): 9 s (349 irreducible k-points) and 11 s (163 irreducible k-points) on 4 vCPUs (AMD EPYC).", "Together these used 9.3 vCPU-minutes."]}}